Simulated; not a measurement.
{"formula": "Y2MgRh4Si3", "space_group": "P-4m2", "property": "optical response and colour of a metal", "method": {"name": "r²SCAN", "program": "dft", "known_error": "In our tests on 21 metals, its reflectance near 633 nm missed the measured one by 4 percentage points in the median, but by 19 to 28 in copper, TiN and AuAl₂, and in an earlier test by 38 in VN."}, "notes": ["The spectrum is that of independent particles, without local fields or spin–orbit coupling. The free electrons' damping isn't calculated, but taken as 0.1 eV. The transitions between bands are smeared by 0.1 eV, and their lifetimes, which would smooth peaks and dips, are left out.", "A reflectance is a flat surface's at normal incidence, and the colour is that of its mirror reflection in daylight. They and ε are means over polarisations. The film is free-standing and has that mean ε, and the sunlight is AM1.5G. The sphere is far smaller than the wavelength, and a value for a range is a mean over photon energy. The dip is the lowest clear local minimum from 390 to 750 nm, and its place is only rough.", "The lowest plasmon is taken as the first energy at which ε₁ rises through zero with an ε₂ under 2, or under 5 if that zero is sharp. The strongest peak of energy loss can lie far higher. Over 8 eV ε₁ often grazes zero, so the plasmon can be many eV wide, and another zero could have counted. Its energy hasn't been tested against measurement."], "values": {"unscreened_plasma_energy_of_free_electrons_eV": 3.9, "least_unscreened_plasma_energy_over_polarisations_eV": 3.46, "polarisation_of_plasmon_and_onset": "across c", "lowest_plasmon_eV": 17.47, "interband_onset_eV": null, "reflectance_percent": {"450 nm": 55, "550 nm": 50, "633 nm": 53, "650 nm": 54}, "permittivity_at_633_nm": {"ε1": -0.02, "ε2": 16}, "dip_in_reflectance": {"wavelength_nm": 520, "reflectance_percent": 49}, "interband_ε2": {"0.5 eV": 69, "0.75 eV": 44, "1 eV": 33, "1.25 eV": 26, "1.5 eV": 20, "2 eV": 16, "3 eV": 9.5, "5 eV": 6.1}, "plasmonic_quality_−ε1/ε2_at_633_nm": 0.0, "colour_CIELAB": {"L*": 77, "a*": 3, "b*": -2, "C*": 4}, "sunlight_absorbed_by_an_opaque_piece_percent": 41, "daylight_through_a_10_nm_film_percent": 27, "width_of_hyperbolic_range_eV": 0.0, "absorption_of_a_small_sphere_in_water_um2_per_um3": {"400 to 700 nm": 19, "700 to 1350 nm": 5.6}, "mean_interband_ε2_from_800_to_2500_nm": 36}, "structure": {"cell": {"a": 4.068, "c": 10.214}, "sites": [["Y", "2g", 0, 0.5, 0.2556], ["Mg", "1a", 0, 0, 0], ["Rh", "1c", 0.5, 0.5, 0.5], ["Rh", "1d", 0, 0, 0.5], ["Rh", "2g", 0, 0.5, 0.8558], ["Si", "1b", 0.5, 0.5, 0], ["Si", "2g", 0, 0.5, 0.6246]], "relaxed_in": "r²SCAN", "starting_structure": "a guess, made by putting other elements into a known structure and scaling its cell"}, "ground_state": {"method": "r²SCAN", "program": "dft", "energy_above_hull_meV_per_atom": 32, "magnetic_order": "none"}, "notes_on_the_results": {"notes": ["The free electrons' plasma energy is 3.90 eV (4.1 across c and 3.5 along c). The plasmon is given for light polarised across c, where the crystal conducts best. That polarisation's ε₁ first rises through zero at 1.51 eV, but with an ε₂ of 21 that is too damped to count as a plasmon. The lowest zero that is sharp, or has little loss, is the plasmon at 17.47 eV.", "For light polarised across c, the ε₂ of the transitions between bands is already over 1 at 0.3 eV, the lowest energy that is looked at, so no onset is given. A clear window, in which it stays under 1 just above the plasmon, is looked for only where the plasmon lies under 5 eV.", "At 633 nm, by axis, ε is 2.9 + 20i across c and −5.9 + 9.2i along c. Depending on the polarisation, it reflects 51% across c and 58% along c, a contrast of 7 points.", "The absorption of a small sphere of it in water has no strong, clear peak between 0.5 and 5 eV, but rises to 64 μm² per μm³ by 5 eV. The sphere's plasmon needs ε₁ near −3.5 and a small ε₂.", "From 4.01 eV to 7.60 eV, ε₁ is negative for one polarisation and positive for another, and that is the widest of several such stretches. But to count as hyperbolic it has to be larger in size than ε₂ in both, and no such range is 0.05 eV wide. Within that stretch it comes nearest at 6.32 eV, where ε is 1.2 + 5.5i across c and −1.0 + 5.9i along c."]}, "run_times": {"this_property": ["r²SCAN single point with independent-particle optics (10 atoms, 384 k-points, 192-point k-mesh for the optics, 141 bands, k·p interpolation between the k-points): 82 s on 4 vCPUs (AMD EPYC)."]}}